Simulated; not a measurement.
{"formula": "Ta5Si3N", "space_group": "P6_3/mcm", "property": "orbital make-up of the electronic states", "method": {"name": "r²SCAN, with Löwdin's projections of the states", "program": "our DFT code", "known_error": "In our tests on 61 crystals, our DFT code and VASP agreed within 0.05 eV on a centre and 1 point on a share nine times in ten, but another choice of orbitals often changes a share by 10 to 60% of itself, and typically moves a centre by 0.1 eV, or by 0.3 for an early metal's d and 0.7 for a metal's p."}, "notes": ["Our DFT code projects the states on free atoms' orbitals, made orthogonal by Löwdin's method, and our own script averages over energy, so counts and shares are approximate.", "A shell's centre is the mean energy of the middle 80% of its filled states, over all its element's atoms, and its marks are the means around their 10% and 90% points. Its count includes its share of the bonds, so a formally empty shell has one too.", "What a shell has below the lowest energy that is counted, as in the 2s bands of N, O and F, is left out, so its count can be short.", "Energies are from the Fermi level, and states are counted down to −12 eV. A shell may have gaps between its marks, so its centre is a mean and needn't be a level. Weight in a distant band can pull a mark far out, and the centre too.", "Densities of states are of both spins, and are converged to about 5%, except beside narrow peaks and in dips. Those at the Fermi level are averaged over about 0.1 eV, so beside a steep edge they take in its tail.", "The rest of the states lies in shells that aren't named, such as most elements' outer s, or in no orbital, as between the atoms. Most metals' empty p shells aren't projected on, so their neighbours' counts and shares take in part of that weight.", "These states are calculated without spin–orbit coupling, which would split Ta 5d."], "values": {"filled_shells": {"Ta 5d": {"electrons_per_atom": 4.1, "centre_eV": -3.46, "lower_mark_eV": -7.7, "upper_mark_eV": -0.7}, "Si 3p": {"electrons_per_atom": 2.9, "centre_eV": -4.4, "lower_mark_eV": -7.4, "upper_mark_eV": -2.3}, "N 2p": {"electrons_per_atom": 4.1, "centre_eV": -6.33, "lower_mark_eV": -8.1, "upper_mark_eV": -3.3}}, "states_at_the_fermi_level_per_eV_per_atom": 0.33, "mean_states_per_eV_per_atom_in_ranges_from_the_fermi_level": {"−1.5 to 0 eV": 0.36, "−0.3 to 0 eV": 0.33, "0 to 0.3 eV": 0.31, "0 to 1.5 eV": 0.52}, "shares_at_the_fermi_level_percent": {"Ta 5d": 82, "Si 3p": 7, "N 2p": 3, "the rest": 9}, "states_at_the_fermi_level_per_eV_per_atom_of_its_element": {"Ta 5d": 0.49, "Si 3p": 0.067, "N 2p": 0.082}}, "structure": {"cell": {"a": 7.437, "c": 5.376}, "sites": [["Ta", "4d", "1/3", "2/3", 0], ["Ta", "6g", 0.2352, 0, 0.25], ["Si", "6g", 0.5947, 0, 0.25], ["N", "2b", 0, 0, 0]], "relaxed_in": "r²SCAN", "starting_structure": "a calculated one from the Materials Project"}, "ground_state": {"method": "r²SCAN", "program": "our DFT code", "energy_above_hull_meV_per_atom": 57, "magnetic_order": "none"}, "notes_on_the_results": {"notes": ["Within 1.5 eV of the Fermi level the density of states, per eV and atom and averaged over about 0.1 eV, is highest (0.75) at +1.20 eV. Within 1.5 eV of the Fermi level it is lowest (0.28) at −1.35 eV."]}, "run_times": {"this_property": ["Our DFT code, r²SCAN single point with density of states (18 atoms, 252 k-points, 1,200-point k-mesh for the density of states): 22 s on 16 vCPUs (AMD EPYC)."]}}